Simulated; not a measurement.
{"formula": "Sr2SnS3F2", "space_group": "Pnma", "property": "refractive index and optical absorption", "method": {"name": "r²SCAN by independent particles, moved to HSE06's gap, without excitons, local fields, phonons or spin–orbit coupling", "program": "dft", "known_error": "In our tests on 54 crystals with direct gaps over 1.2 eV, it missed the refractive index measured below the gap by 3% on average, while Abbe numbers were about a quarter too high, and absorption near the edge was often only half the measured."}, "notes": ["The onsets share the error of HSE06's gap. In our tests on 150 semiconductors to which it gave 1 to 4 eV, HSE06 missed the measured gap by 0.3 eV on average, and was up to about 1 eV too narrow in ionic ones.", "The remaining notes are on the crystal's structure and ground state.", "The gap in r²SCAN is typically 20 to 30% too narrow, by our tests."], "structure": {"cell": {"a": 5.967, "b": 18.898, "c": 5.975}, "sites": [["Sr", "8d", 0.2469, 0.073, -0.0024], ["Sn", "4c", 0.343, 0.25, 0.5727], ["S", "4c", 0.2511, 0.25, -0.0238], ["S", "8d", 0.2571, 0.6326, -0.0137], ["F", "8d", 0.0008, 0.4997, 0.2525]], "relaxed_in": "r²SCAN", "starting_structure": "a measured one from the Crystallography Open Database"}, "values": {"refractive_index_at_long_wavelengths": 2.11, "electronic_permittivity": 4.44, "refractive_index_at_589_nm": 2.19, "refractive_index_at_589_nm_by_polarisation": {"along a": 2.17, "along b": 2.28, "along c": 2.12}, "birefringence_at_long_wavelengths": 0.133, "birefringence_at_589_nm": 0.157, "abbe_number": 17, "onset_of_direct_absorption_at_1_per_μm_eV": 3.24, "onset_above_band_gap_eV": 0.04, "onset_of_direct_absorption_at_10_per_μm_eV": 4.18, "direct_absorption_at_589_nm_per_μm": 0, "efficiency_of_an_ideal_solar_cell_0.5_μm_thick_by_direct_absorption_percent": 2.5}, "ground_state": {"method": "r²SCAN", "program": "dft", "energy_above_hull_meV_per_atom": 0, "magnetic_order": "none"}, "notes_on_the_results": {"notes": ["Every transition is moved up by 0.67 eV, which makes the least direct gap 3.21 eV, as in HSE06. That is also its band gap.", "The transition across r²SCAN's least direct gap, at Γ, is allowed: its Kane energy 2|p|²/m is 1.58 eV, as a mean over polarisations (2.7 along a, 0.00 along b and 2.0 along c). That is summed over the 3 transitions within about 0.03 eV of the lowest.", "Some polarisation reaches 1 per μm at 3.22 eV, and at 3.46 eV all of them do, a spread of 0.25 eV. By axis, it is first reached at 3.24 eV along a, 3.46 eV along b and 3.22 eV along c.", "Up to 10 eV, the mean ε₂, smoothed, has peaks of 2.1 at 4.4 eV, 4.2 at 5.5 eV, 8.7 at 6.7 eV and 7.6 at 7.9 eV."]}, "run_times": {"this_property": ["HSE06 single point (32 atoms, 18 k-points): 26 s on 32 vCPUs (AMD EPYC).", "r²SCAN single point with independent-particle optics (32 atoms, 32 k-points, 168 empty bands): 10 min on 16 vCPUs (AMD EPYC).", "r²SCAN single point with independent-particle optics (32 atoms, 32 k-points, 1 k-point for the optics, 99 empty bands): 63 s on 4 vCPUs (AMD EPYC).", "Together these used 3.0 vCPU-hours."]}}